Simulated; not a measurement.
{"formula": "In9Ga2Bi", "space_group": "P4/mmm", "property": "orbital make-up of the electronic states", "method": {"name": "r²SCAN, with Löwdin's projections of the states", "program": "our DFT code", "known_error": "In our tests on 61 crystals, our DFT code and VASP agreed within 0.05 eV on a centre and 1 point on a share nine times in ten, but another choice of orbitals often changes a share by 10 to 60% of itself, and typically moves a centre by 0.1 eV, or by 0.3 for an early metal's d and 0.7 for a metal's p."}, "notes": ["Our DFT code projects the states on free atoms' orbitals, made orthogonal by Löwdin's method, and our own script averages over energy, so counts and shares are approximate.", "A shell's centre is the mean energy of the middle 80% of its filled states, over all its element's atoms, and its marks are the means around their 10% and 90% points. Its count includes its share of the bonds, so a formally empty shell has one too.", "Energies are from the Fermi level, and states are counted down to −17 eV. A shell may have gaps between its marks, so its centre is a mean and needn't be a level. Weight in a distant band can pull a mark far out, and the centre too.", "Densities of states are of both spins, and are converged to about 5%, except beside narrow peaks and in dips. Those at the Fermi level are averaged over about 0.1 eV, so beside a steep edge they take in its tail.", "The rest of the states lies in shells that aren't named, such as most elements' outer s, or in no orbital, as between the atoms.", "These states are calculated without spin–orbit coupling, which would split Bi 6p and In 5p."], "caution": "The crystal's structure or ground state is in some doubt; see the notes after the results.", "values": {"filled_shells": {"In 5s": {"electrons_per_atom": 1.3, "centre_eV": -4.45, "lower_mark_eV": -8.3, "upper_mark_eV": -0.9}, "In 5p": {"electrons_per_atom": 1.7, "centre_eV": -3.76, "lower_mark_eV": null, "upper_mark_eV": -0.6}, "Ga 4s": {"electrons_per_atom": 1.4, "centre_eV": -4.9, "lower_mark_eV": -8.6, "upper_mark_eV": -1.3}, "Ga 4p": {"electrons_per_atom": 1.7, "centre_eV": -3.45, "lower_mark_eV": -7.8, "upper_mark_eV": -0.5}, "Bi 6s": {"electrons_per_atom": 1.8, "centre_eV": -10.61, "lower_mark_eV": -11.9, "upper_mark_eV": -4.2}, "Bi 6p": {"electrons_per_atom": 3.0, "centre_eV": -2.88, "lower_mark_eV": -6.6, "upper_mark_eV": -0.5}}, "states_at_the_fermi_level_per_eV_per_atom": 0.45, "mean_states_per_eV_per_atom_in_ranges_from_the_fermi_level": {"−1.5 to 0 eV": 0.45, "−0.3 to 0 eV": 0.46, "0 to 0.3 eV": 0.43, "0 to 1.5 eV": 0.46}, "shares_at_the_fermi_level_percent": {"In 5p": 47, "In 5s": 22, "Ga 4p": 13, "Bi 6p": 10, "Ga 4s": 4, "Bi 6s": 1, "the rest": 3}, "states_at_the_fermi_level_per_eV_per_atom_of_its_element": {"In 5s": 0.13, "In 5p": 0.29, "Ga 4s": 0.11, "Ga 4p": 0.36, "Bi 6s": 0.052, "Bi 6p": 0.54}}, "structure": {"cell": {"a": 4.783, "c": 13.443}, "sites": [["In", "1a", 0, 0, 0], ["In", "2e", 0, 0.5, 0.5], ["In", "2g", 0, 0, 0.3374], ["In", "4i", 0, 0.5, 0.1794], ["Ga", "2h", 0.5, 0.5, 0.3448], ["Bi", "1c", 0.5, 0.5, 0]], "relaxed_in": "r²SCAN", "starting_structure": "a calculated one from the Alexandria database"}, "ground_state": {"method": "r²SCAN", "program": "our DFT code", "energy_above_hull_meV_per_atom": 87, "magnetic_order": "none"}, "notes_on_the_results": {"notes": ["Part of In 5p lies far down, among the s bands, which pull its lower mark down to −8.6 eV, so that isn't given as a value.", "Within 1.5 eV of the Fermi level the density of states, per eV and atom and averaged over about 0.1 eV, is highest (0.53) at +1.45 eV.", "The remaining notes are on the crystal's structure and ground state.", "The crystal's relaxation moved far from the starting structure."]}, "run_times": {"this_property": ["Our DFT code, r²SCAN single point with density of states (12 atoms, 192 k-points, 980-point k-mesh for the density of states): 26 s on 16 vCPUs (AMD EPYC)."]}}